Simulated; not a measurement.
{"formula": "Sr2MgCrN4", "space_group": "Pmmn", "property": "electric field gradients and quadrupole couplings", "method": {"name": "r²SCAN", "program": "dft", "known_error": "In our tests on 74 crystals, 83 quadrupole couplings of various elements lay typically 10% from the measured ones, and within 25% four times in five, though small ones can be far off."}, "notes": ["The gradients are for atoms at rest. Vzz is the tensor's principal value of largest size. A coupling is the size of eQVzz/h, for the isotope's tabulated quadrupole moment Q (Stone, IAEA, INDC(NDS)-0833, 2021). A site's number counts its element's sites in the structure's order.", "The remaining notes are on the crystal's structure and ground state.", "The gap in r²SCAN is typically 20 to 30% too narrow, by our tests."], "structure": {"origin_choice": 2, "cell": {"a": 5.724, "b": 6.939, "c": 6.045}, "sites": [["Sr", "4e", 0.25, 0.0023, 0.2391], ["Mg", "2a", 0.25, 0.25, 0.7896], ["Cr", "2b", 0.25, 0.75, 0.8058], ["N", "4e", 0.25, 0.5346, 0.6554], ["N", "4f", 0.5119, 0.25, 0.0185]], "relaxed_in": "r²SCAN", "starting_structure": "a calculated one from the Alexandria database"}, "values": {"sites": {"Sr": {"Vzz_1e21_V_per_m2": 10.1, "asymmetry": 0.54, "isotope": "87Sr", "quadrupole_coupling_size_MHz": 74.8, "highest_NQR_line_MHz": 12.2}, "Mg": {"Vzz_1e21_V_per_m2": -1.18, "asymmetry": 0.17, "isotope": "25Mg", "quadrupole_coupling_size_MHz": 5.66, "highest_NQR_line_MHz": 1.69}, "Cr": {"Vzz_1e21_V_per_m2": -3.74, "asymmetry": 0.03, "isotope": "53Cr", "quadrupole_coupling_size_MHz": 13.6, "highest_NQR_line_MHz": 6.78}, "N1": {"Vzz_1e21_V_per_m2": -1.87, "asymmetry": 0.02, "Vzz_axis": "at 63° to its shortest bond (to Cr)", "isotope": "14N", "quadrupole_coupling_size_MHz": 0.923, "highest_NQR_line_MHz": 0.696}, "N2": {"Vzz_1e21_V_per_m2": 1.34, "asymmetry": 0.63, "Vzz_axis": "at 73° to its shortest bond (to Cr)", "isotope": "14N", "quadrupole_coupling_size_MHz": 0.664, "highest_NQR_line_MHz": 0.603}}}, "ground_state": {"method": "r²SCAN", "program": "dft", "energy_above_hull_meV_per_atom": 49, "magnetic_order": "none"}, "notes_on_the_results": {"notes": ["By Löwdin's projections, N1's p orbital along the axis of Vzz holds 1.45 electrons, and the two across it 1.39 each on average; N2's p orbital along the axis of Vzz holds 1.39 electrons, and the two across it 1.42 each on average. These counts move charge from anions to cations, so they compare only between sites with like neighbours, and to about 0.03 electron. In our tests an imbalance of under 0.2 electron followed the gradient poorly."]}, "run_times": {"this_property": ["r²SCAN single point with electric field gradients (16 atoms, 160 k-points): 19 s on 4 vCPUs (AMD EPYC).", "r²SCAN single point (16 atoms, 160 k-points): 23 s on 4 vCPUs (AMD EPYC).", "Together these used 2.8 vCPU-minutes."]}}